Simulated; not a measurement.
{"formula": "LaBr2F", "space_group": "P6_3/mmc", "property": "band gap", "method": {"name": "HSE06, without phonons or spin–orbit coupling, but for the values that name the coupling", "program": "dft"}, "notes": ["The change that spin–orbit coupling makes to the gap is from HSE06 made self-consistent with it."], "values": {"band_gap_eV": 4.94, "gap_type": "direct", "valence_top_at": "Γ", "conduction_bottom_at": "Γ", "least_direct_gap_eV": 4.94, "band_gap_with_spin_orbit_eV": 4.82, "least_direct_gap_with_spin_orbit_eV": 4.82}, "structure": {"cell": {"a": 4.202, "c": 13.969}, "sites": [["La", "2b", 0, 0, 0.25], ["Br", "4f", "1/3", "2/3", 0.6094], ["F", "2c", "1/3", "2/3", 0.25]], "relaxed_in": "r²SCAN+rVV10", "starting_structure": "a calculated one, made by putting other elements into a structure from the Materials Project or the Crystallography Open Database and relaxing it with the learned potential PET-OMat"}, "ground_state": {"method": "r²SCAN+rVV10", "program": "dft", "energy_above_hull_meV_per_atom": 3, "band_gap_eV": 4.09, "magnetic_order": "none"}, "notes_on_the_results": {"on_the_method": {"known_error": "In our tests on ten ionic halides to which it gave 4 to 6 eV, HSE06 was 1.1 to 2.6 eV narrower than the measured band gap."}}, "run_times": {"this_property": ["HSE06 single point with band energies (8 atoms, 50 k-points, bands at 4 k-points): 10 s on 16 vCPUs (Intel Xeon).", "r²SCAN+SOC single point with band energies (8 atoms, 50 k-points, with a search for the band edges over many further k-points): 5 s on 16 vCPUs (Intel Xeon).", "HSE06+SOC single point with band energies (8 atoms, 50 k-points, bands at 1 k-point): 56 s on 16 vCPUs (Intel Xeon).", "r²SCAN single point, 2 runs (8 atoms): 5 s (72 k-points) and 8 s (243 k-points) on 4 vCPUs (Intel Xeon).", "r²SCAN single point with band energies, 2 runs (8 atoms, 72 k-points): 8 s (bands at 13 k-points) and 9 s (bands at 47 k-points) on 4 vCPUs (Intel Xeon).", "Together these used 21 vCPU-minutes."]}}